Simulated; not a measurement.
{"subject": "A step of wet etching: the Si–H bond of SiF₃–H, attacked in water by NH₂O⁻, with 3 further water molecules", "context": "The molecule can be a dissolved product of etching. The etchant is met in alkalis with hydroxylamine. Clusters and etchants are crossed systematically, so this needn't be a workable etch, and one step's rate isn't a film's etch rate.", "cluster_smiles": "F[Si:1](F)(F)[H:2]", "etchant_smiles": "[O-:3]N", "numbered_atoms": "1 is the centre, 2 leaves it, and 3 or an atom like it attacks. Protons on N, O, S and halogens are free to move, so the names are of the starting forms.", "total_charge": -1, "method": {"search": "A learned potential (OrbMol-v2), with a correction for the solvent that we fitted to DFT, searched at random for the complexes, intermediates and saddles, with protons passing directly or by way of the other molecules. It kept only paths on which the named etchant breaks the named bond, though a water may bind the centre too, and which leave the cluster's other bonds whole. So an attack by another of the molecules, on another bond or on a capping group may be faster. Most of that search ran on a quicker network that we taught to copy the potential, which then refined the lowest. All structures are closed shells, so no path by way of radicals, or of the solid's own electrons and holes, was searched.", "structures_and_vibrations": "B3LYP-D4 in PySCF, in a C-PCM continuum of water with SMD's radii (but at least 2 Å for metals), then converged the lowest candidates, followed each saddle downhill to both its ends by relaxations in short steps, and gave the vibrations, by differences of its forces. Its basis is def2-SVP on H to F, and def2-TZVP on heavier atoms without the main groups' f functions, with diffuse functions on N, chalcogens and halogens. Every structure, vibration and energy here is from DFT or beyond. ", "energies": "Final energies are single points by PySCF, in the def2-TZVPD basis with density fitting, in SMD's continuum of water at 25 °C, with SMD18's radii for Br and I and at least 2 Å for each metal. Elements past Kr have def2's scalar-relativistic core potentials, and there is no other relativity, no spin–orbit coupling and no counterpoise correction. The second continuum is C-PCM, with 1.2 times the van der Waals radii (1.32 Å for H, and at least 2.4 Å for metals) and no surface tensions. The values in a vacuum are on the same structures. There most ions with two or more negative charges don't bind their last electrons, which only the basis holds in. CCSD(T) is a composite estimate of its basis limit in a vacuum, with ωB97M-V's solvation energy added: Hartree–Fock in quadruple zeta, MP2's correlation extrapolated from triple and quadruple zeta (both by PySCF), and Psi4's DLPNO-CCSD(T) less its local MP2 in triple zeta, with its normal cut-offs, but for a tight one on pairs and looser ones on triples. The bases are jun-cc-pV(n+d)Z for H, B to F and Al to Cl, cc-pwCVnZ for the d block, and aug-cc-pwCVnZ less its highest diffuse shell for the heavier p block, with core potentials from Cu on. The d block's outer cores and the heavier p block's d shells are correlated, and other cores are frozen. On 14 small reactions of ours, the local approximation was 0.014 eV (0.6% of their mean size) from canonical CCSD(T) on average, and at most 0.04 eV (3%), and bound every complex a little too weakly. ωB97M-V was repeated in def2-QZVPPD, as a check of the basis. Psi4 repeated ωB97M-V as a second code, with PCMSolver's IEF-PCM on the same spheres, in the median of five tilings. It began from PySCF's orbitals in a small basis, and took from PySCF SMD's surface tensions and any core potentials' integrals.", "charges_and_bond_orders": "Charges, Wiberg's bond orders (both in intrinsic atomic orbitals) and frontier levels are ωB97M-V's in SMD. Atoms are numbered by their lines in that point's own structure, and angles are in degrees.", "free_energies": "A free energy adds to each method's energy the zero-point and thermal terms of a rigid rotor and harmonic oscillator, with Grimme's free-rotor entropy for soft modes, at 1 mol/L. Each state is the lowest arrangement that was found for it, with no symmetry number or entropy of conformers, so values are for one bond. Changes of conformer and of hydrogen bonds, the moves of protons away from an intermediate's centre or within the reactants' and products' complexes, and a metal's uptake of water are all taken to be fast.", "barriers_and_rates": "The barrier is the largest rise in free energy along the path, from the separate reactants, their complex, or any intermediate that is reached before that rise's top. B3LYP-D4, with estimated thermal terms, judges which minima off the path are so reached. But where such a minimum seemed deep enough to raise the barrier, and its way in lay within about 30 kJ/mol of that top, ωB97M-V at 25 °C settles it for all methods. Every method's barrier is along the path that is lowest by ωB97M-V, which needn't be its own lowest. Rates are Eyring's, with no tunnelling or recrossing. The continuum is that of pure water at 25 °C at every temperature, which is a rough stand-in for a hot or concentrated bath, and its own entropy is counted in the energy. Bringing molecules together costs a gas's entropy here, so a barrier from the separate reactants probably grows too fast with temperature, by roughly 15 kJ/mol in 100 K, and these rates give no reliable activation energy."}, "known_errors": "These calculations missed their check against measurements, in every method. On 31 measured rates of molecules in water, ωB97M-V's barriers are 13 kJ/mol (17%) off on average, which is over a hundredfold in rate. It orders 49 of 53 clearly different pairs of molecules' rates rightly, but its differences are about as far off as the measured ones are large. Against 19 etch rates of Si, Ge and their compounds, each taken as one site's barrier, it's 27 kJ/mol (30%) off, and orders only 16 of 21 clear pairs rightly, so it doesn't predict selectivities. Its 22 activation energies are 30 kJ/mol (51%) too low on average. No molecule tested an oxidation, fluoride's attack on Si, or any bond of Si or Ge but Si–O, and nothing tested HfO₂, ZrO₂, a low-k film or any III–V compound but AlN. For Si–Si and Si–H bonds, ωB97M-V's barriers are 4 kJ/mol (5%) off on average against five etch rates of silicon, in baths with no oxidant. In our own tests, three new searches in place of the one, with an earlier and less thorough way of following them up, moved 102 barriers by 4 kJ/mol (6%) on average, 13 of them by over 10, and by at most 26. Converging and vibrating the structures again in a triple-zeta basis on every atom moved 21 smaller cases' barriers by 1.2 kJ/mol (1.4%) on average, and by at most 4. The forces leave out the grid's response. Adding it, on a finer grid, moved 34 structures' free energies by 0.3 kJ/mol on average (0.4% of a typical barrier), and by at most 3.", "separate_reactants": {"about": "The zero of every level is the cluster alone at 1 mol/L, and the etchant together with its waters at 1 mol/L, each in the continuum. The etchant's waters are arranged as in a further search, for forms with fewer hydrogen bonds, whose softer vibrations lower the free energy. ", "cluster": {"centre": "Si2", "centre's_charge": 1.9, "centre's_neighbours": [{"atoms": "Si2–H5", "group": "H, which leaves", "length_ang": 1.453, "bond_order": 0.87, "charge": -0.18}, {"atoms": "Si2–F1", "group": "F", "length_ang": 1.59, "bond_order": 0.66, "charge": -0.57, "hydrogen_bonds_accepted": 0, "angle_from_the_leaving_atom": 112}, {"atoms": "Si2–F3", "group": "F", "length_ang": 1.59, "bond_order": 0.66, "charge": -0.57, "hydrogen_bonds_accepted": 0, "angle_from_the_leaving_atom": 112}, {"atoms": "Si2–F4", "group": "F", "length_ang": 1.59, "bond_order": 0.66, "charge": -0.57, "hydrogen_bonds_accepted": 0, "angle_from_the_leaving_atom": 112}], "highest_filled_eV": -13.462, "lowest_empty_eV": 1.014}, "etchant_with_its_waters": {"molecules": "H₂NO⁻ + 3 H₂O", "highest_filled_eV": -8.154, "imaginary_modes_counted_as_real_per_cm": ["20i"]}}, "mechanism": "associative: the centre takes a new group, and the bond breaks afterwards", "lowest_path_found": [{"point": "the reactants' complex", "molecules": "SiHF₃ + H₂NO⁻ + 3 H₂O", "free_energy_at_25_C_kJ_per_mol": {"ωB97M-V": 43.2, "PBE0-D3(BJ)": 44.0, "r²SCAN-D4": 38.5, "LC-ωPBE-D3(BJ)": 46.5, "CCSD(T)": 46.6, "ωB97M-V in C-PCM": 47.9}, "energy_without_thermal_terms_by_ωB97M-V_kJ_per_mol": -12.4, "centre": "Si2", "centre's_charge": 1.88, "centre's_neighbours": [{"atoms": "Si2–H5", "group": "H, which leaves", "length_ang": 1.454, "bond_order": 0.87, "charge": -0.18}, {"atoms": "Si2–F1", "group": "F", "length_ang": 1.589, "bond_order": 0.66, "charge": -0.57, "hydrogen_bonds_accepted": 0, "angle_from_the_leaving_atom": 111}, {"atoms": "Si2–F3", "group": "F", "length_ang": 1.588, "bond_order": 0.66, "charge": -0.57, "hydrogen_bonds_accepted": 0, "angle_from_the_leaving_atom": 111}, {"atoms": "Si2–F4", "group": "F", "length_ang": 1.589, "bond_order": 0.66, "charge": -0.57, "hydrogen_bonds_accepted": 0, "angle_from_the_leaving_atom": 111}]}, {"point": "held point 1", "what": "No lower saddle was found for this part, in which Si2–O6 forms. In its place this is the structure relaxed with Si2–O6 held apart, from which DFT falls to the bonded side when it's let go.", "force_left_on_that_bond_eV_per_ang": 0.08, "free_energy_at_25_C_kJ_per_mol": {"ωB97M-V": 45.7, "PBE0-D3(BJ)": 46.5, "r²SCAN-D4": 44.1, "LC-ωPBE-D3(BJ)": 47.7, "CCSD(T)": 48.1, "ωB97M-V in C-PCM": 50.4}, "energy_without_thermal_terms_by_ωB97M-V_kJ_per_mol": -5.6, "centre": "Si2", "centre's_charge": 1.87, "centre's_neighbours": [{"atoms": "Si2–H5", "group": "H, which leaves", "length_ang": 1.452, "bond_order": 0.87, "charge": -0.18}, {"atoms": "Si2–F1", "group": "F", "length_ang": 1.591, "bond_order": 0.66, "charge": -0.57, "hydrogen_bonds_accepted": 0, "angle_from_the_leaving_atom": 112}, {"atoms": "Si2–F3", "group": "F", "length_ang": 1.59, "bond_order": 0.66, "charge": -0.57, "hydrogen_bonds_accepted": 0, "angle_from_the_leaving_atom": 112}, {"atoms": "Si2–F4", "group": "F", "length_ang": 1.591, "bond_order": 0.66, "charge": -0.56, "hydrogen_bonds_accepted": 0, "angle_from_the_leaving_atom": 112}, {"atoms": "Si2–O6", "group": "O(N)", "length_ang": 3.767, "bond_order": 0, "charge": -0.7, "hydrogen_bonds_accepted": 2, "angle_from_the_leaving_atom": 76}]}, {"point": "intermediate 1", "what": "an adduct", "molecules": "SiH₃NOF₃⁻ + 3 H₂O", "free_energy_at_25_C_kJ_per_mol": {"ωB97M-V": -65.4, "PBE0-D3(BJ)": -59.4, "r²SCAN-D4": -61.7, "LC-ωPBE-D3(BJ)": -63.2, "CCSD(T)": -58.5, "ωB97M-V in C-PCM": -69.0}, "energy_without_thermal_terms_by_ωB97M-V_kJ_per_mol": -139.3, "centre": "Si2", "centre's_charge": 1.75, "centre's_neighbours": [{"atoms": "Si2–H5", "group": "H, which leaves", "length_ang": 1.476, "bond_order": 0.82, "charge": -0.25}, {"atoms": "Si2–F1", "group": "F", "length_ang": 1.708, "bond_order": 0.5, "charge": -0.66, "hydrogen_bonds_accepted": 0, "angle_from_the_leaving_atom": 91}, {"atoms": "Si2–F3", "group": "F", "length_ang": 1.729, "bond_order": 0.47, "charge": -0.63, "hydrogen_bonds_accepted": 1, "angle_from_the_leaving_atom": 89}, {"atoms": "Si2–F4", "group": "F", "length_ang": 1.646, "bond_order": 0.58, "charge": -0.61, "hydrogen_bonds_accepted": 0, "angle_from_the_leaving_atom": 119}, {"atoms": "Si2–O6", "group": "O(N)", "length_ang": 1.689, "bond_order": 0.68, "charge": -0.66, "hydrogen_bonds_accepted": 0, "angle_from_the_leaving_atom": 124}]}, {"point": "saddle 1", "what": "Between the two ends of its descents, Si2–O8 forms.", "unstable_mode_per_cm": "57i", "that_mode_mostly_changes": ["Si2–O8"], "free_energy_at_25_C_kJ_per_mol": {"ωB97M-V": -45.8, "PBE0-D3(BJ)": -39.9, "r²SCAN-D4": -42.1, "LC-ωPBE-D3(BJ)": -42.5, "CCSD(T)": -37.8, "ωB97M-V in C-PCM": -50.3}, "energy_without_thermal_terms_by_ωB97M-V_kJ_per_mol": -118.7, "centre": "Si2", "centre's_charge": 1.75, "centre's_neighbours": [{"atoms": "Si2–H5", "group": "H, which leaves", "length_ang": 1.49, "bond_order": 0.78, "charge": -0.29}, {"atoms": "Si2–F1", "group": "F", "length_ang": 1.649, "bond_order": 0.57, "charge": -0.62, "hydrogen_bonds_accepted": 0, "angle_from_the_leaving_atom": 107}, {"atoms": "Si2–F3", "group": "F", "length_ang": 1.7, "bond_order": 0.52, "charge": -0.65, "hydrogen_bonds_accepted": 0, "angle_from_the_leaving_atom": 89}, {"atoms": "Si2–F4", "group": "F", "length_ang": 1.663, "bond_order": 0.55, "charge": -0.62, "hydrogen_bonds_accepted": 0, "angle_from_the_leaving_atom": 149}, {"atoms": "Si2–O6", "group": "O(N)", "length_ang": 1.76, "bond_order": 0.57, "charge": -0.67, "hydrogen_bonds_accepted": 0, "angle_from_the_leaving_atom": 90}, {"atoms": "Si2–O8", "group": "OH₂", "length_ang": 2.964, "bond_order": 0.06, "charge": -0.82, "hydrogen_bonds_accepted": 0, "angle_from_the_leaving_atom": 77}]}, {"point": "intermediate 2", "what": "an adduct", "molecules": "SiH₅NO₂F₃⁻ + 2 H₂O", "free_energy_at_25_C_kJ_per_mol": {"ωB97M-V": -46.0, "PBE0-D3(BJ)": -38.5, "r²SCAN-D4": -43.2, "LC-ωPBE-D3(BJ)": -43.3, "CCSD(T)": -33.5, "ωB97M-V in C-PCM": -50.2}, "energy_without_thermal_terms_by_ωB97M-V_kJ_per_mol": -127.2, "centre": "Si2", "centre's_charge": 1.72, "centre's_neighbours": [{"atoms": "Si2–H5", "group": "H, which leaves", "length_ang": 1.503, "bond_order": 0.75, "charge": -0.32}, {"atoms": "Si2–F1", "group": "F", "length_ang": 1.711, "bond_order": 0.49, "charge": -0.66, "hydrogen_bonds_accepted": 0, "angle_from_the_leaving_atom": 91}, {"atoms": "Si2–F3", "group": "F", "length_ang": 1.698, "bond_order": 0.51, "charge": -0.66, "hydrogen_bonds_accepted": 0, "angle_from_the_leaving_atom": 95}, {"atoms": "Si2–F4", "group": "F", "length_ang": 1.691, "bond_order": 0.51, "charge": -0.65, "hydrogen_bonds_accepted": 0, "angle_from_the_leaving_atom": 171}, {"atoms": "Si2–O6", "group": "O(N)", "length_ang": 1.774, "bond_order": 0.55, "charge": -0.68, "hydrogen_bonds_accepted": 0, "angle_from_the_leaving_atom": 92}, {"atoms": "Si2–O8", "group": "OH₂", "length_ang": 2.072, "bond_order": 0.3, "charge": -0.72, "hydrogen_bonds_accepted": 0, "angle_from_the_leaving_atom": 86}]}, {"point": "saddle 2", "what": "Between the two ends of its descents, H13 moves from O8 to N7.", "unstable_mode_per_cm": "804i", "that_mode_mostly_changes": ["N7–H13", "O8–H13"], "free_energy_at_25_C_kJ_per_mol": {"ωB97M-V": -43.8, "PBE0-D3(BJ)": -39.6, "r²SCAN-D4": -47.9, "LC-ωPBE-D3(BJ)": -46.1, "CCSD(T)": -29.3, "ωB97M-V in C-PCM": -46.7}, "energy_without_thermal_terms_by_ωB97M-V_kJ_per_mol": -118.6, "centre": "Si2", "centre's_charge": 1.68, "centre's_neighbours": [{"atoms": "Si2–H5", "group": "H, which leaves", "length_ang": 1.5, "bond_order": 0.78, "charge": -0.3}, {"atoms": "Si2–F1", "group": "F", "length_ang": 1.711, "bond_order": 0.49, "charge": -0.67, "hydrogen_bonds_accepted": 0, "angle_from_the_leaving_atom": 95}, {"atoms": "Si2–F3", "group": "F", "length_ang": 1.768, "bond_order": 0.44, "charge": -0.64, "hydrogen_bonds_accepted": 1, "angle_from_the_leaving_atom": 91}, {"atoms": "Si2–F4", "group": "F", "length_ang": 1.723, "bond_order": 0.47, "charge": -0.68, "hydrogen_bonds_accepted": 0, "angle_from_the_leaving_atom": 93}, {"atoms": "Si2–O6", "group": "O(N)", "length_ang": 1.833, "bond_order": 0.51, "charge": -0.68, "hydrogen_bonds_accepted": 0, "angle_from_the_leaving_atom": 88}, {"atoms": "Si2–O8", "group": "OH₂", "length_ang": 1.846, "bond_order": 0.46, "charge": -0.79, "hydrogen_bonds_accepted": 0, "angle_from_the_leaving_atom": 175}], "other_changing_bonds": [{"atoms": "N7–H13", "length_ang": 1.33, "bond_order": 0.39}, {"atoms": "O8–H13", "length_ang": 1.165, "bond_order": 0.46}], "other_imaginary_modes_counted_as_real_per_cm": ["14i"]}, {"point": "intermediate 3", "what": "an adduct", "molecules": "SiH₅NO₂F₃⁻ + 2 H₂O", "free_energy_at_25_C_kJ_per_mol": {"ωB97M-V": -62.7, "PBE0-D3(BJ)": -55.0, "r²SCAN-D4": -58.8, "LC-ωPBE-D3(BJ)": -62.9, "CCSD(T)": -48.5, "ωB97M-V in C-PCM": -64.7}, "energy_without_thermal_terms_by_ωB97M-V_kJ_per_mol": -148.3, "centre": "Si2", "centre's_charge": 1.68, "centre's_neighbours": [{"atoms": "Si2–H5", "group": "H, which leaves", "length_ang": 1.504, "bond_order": 0.76, "charge": -0.32}, {"atoms": "Si2–F1", "group": "F", "length_ang": 1.724, "bond_order": 0.48, "charge": -0.67, "hydrogen_bonds_accepted": 0, "angle_from_the_leaving_atom": 93}, {"atoms": "Si2–F3", "group": "F", "length_ang": 1.787, "bond_order": 0.42, "charge": -0.64, "hydrogen_bonds_accepted": 1, "angle_from_the_leaving_atom": 90}, {"atoms": "Si2–F4", "group": "F", "length_ang": 1.726, "bond_order": 0.47, "charge": -0.68, "hydrogen_bonds_accepted": 0, "angle_from_the_leaving_atom": 93}, {"atoms": "Si2–O6", "group": "O(N)", "length_ang": 1.88, "bond_order": 0.45, "charge": -0.66, "hydrogen_bonds_accepted": 0, "angle_from_the_leaving_atom": 83}, {"atoms": "Si2–O9", "group": "OH", "length_ang": 1.757, "bond_order": 0.57, "charge": -0.93, "hydrogen_bonds_accepted": 0, "angle_from_the_leaving_atom": 174}]}, {"point": "saddle 3", "what": "Between the two ends of its descents, Si2–H5 breaks and H17 moves from N7 to H5.", "unstable_mode_per_cm": "795i", "that_mode_mostly_changes": ["N7–H17", "H5–H17"], "free_energy_at_25_C_kJ_per_mol": {"ωB97M-V": -29.4, "PBE0-D3(BJ)": -28.7, "r²SCAN-D4": -42.9, "LC-ωPBE-D3(BJ)": -30.7, "CCSD(T)": -15.2, "ωB97M-V in C-PCM": -28.2}, "energy_without_thermal_terms_by_ωB97M-V_kJ_per_mol": -99.9, "centre": "Si2", "centre's_charge": 1.85, "centre's_neighbours": [{"atoms": "Si2–H5", "group": "H₂, which leaves", "length_ang": 1.761, "bond_order": 0.32, "charge": -0.2}, {"atoms": "Si2–F1", "group": "F", "length_ang": 1.694, "bond_order": 0.5, "charge": -0.66, "hydrogen_bonds_accepted": 0, "angle_from_the_leaving_atom": 87}, {"atoms": "Si2–F3", "group": "F", "length_ang": 1.738, "bond_order": 0.46, "charge": -0.63, "hydrogen_bonds_accepted": 1, "angle_from_the_leaving_atom": 85}, {"atoms": "Si2–F4", "group": "F", "length_ang": 1.669, "bond_order": 0.54, "charge": -0.63, "hydrogen_bonds_accepted": 0, "angle_from_the_leaving_atom": 172}, {"atoms": "Si2–O6", "group": "O(N)", "length_ang": 1.821, "bond_order": 0.52, "charge": -0.6, "hydrogen_bonds_accepted": 1, "angle_from_the_leaving_atom": 83}, {"atoms": "Si2–O8", "group": "OH", "length_ang": 1.712, "bond_order": 0.64, "charge": -0.95, "hydrogen_bonds_accepted": 0, "angle_from_the_leaving_atom": 88}], "other_changing_bonds": [{"atoms": "H5–H17", "length_ang": 0.947, "bond_order": 0.49}, {"atoms": "N7–H17", "length_ang": 1.392, "bond_order": 0.34}]}, {"point": "the products' complex", "molecules": "SiH₃NO₂F₃⁻ + H₂ + 2 H₂O", "free_energy_at_25_C_kJ_per_mol": {"ωB97M-V": -148.3, "PBE0-D3(BJ)": -134.7, "r²SCAN-D4": -148.2, "LC-ωPBE-D3(BJ)": -143.3, "CCSD(T)": -144.7, "ωB97M-V in C-PCM": -156.2}, "energy_without_thermal_terms_by_ωB97M-V_kJ_per_mol": -202.7, "centre": "Si2", "centre's_charge": 1.99, "centre's_neighbours": [{"atoms": "Si2–H5", "group": "H₂, which leaves", "length_ang": 3.431, "bond_order": 0, "charge": -0.0}, {"atoms": "Si2–F1", "group": "F", "length_ang": 1.645, "bond_order": 0.58, "charge": -0.61, "hydrogen_bonds_accepted": 0}, {"atoms": "Si2–F3", "group": "F", "length_ang": 1.692, "bond_order": 0.51, "charge": -0.65, "hydrogen_bonds_accepted": 0}, {"atoms": "Si2–F4", "group": "F", "length_ang": 1.699, "bond_order": 0.5, "charge": -0.65, "hydrogen_bonds_accepted": 0}, {"atoms": "Si2–O6", "group": "O(N)", "length_ang": 1.686, "bond_order": 0.67, "charge": -0.66, "hydrogen_bonds_accepted": 0}, {"atoms": "Si2–O10", "group": "OH", "length_ang": 1.674, "bond_order": 0.69, "charge": -0.89, "hydrogen_bonds_accepted": 1}]}], "barrier": {"at_25_C_kJ_per_mol": {"ωB97M-V": 49.8, "PBE0-D3(BJ)": 46.5, "r²SCAN-D4": 44.1, "LC-ωPBE-D3(BJ)": 47.7, "CCSD(T)": 57.3, "ωB97M-V in C-PCM": 57.5}, "range_over_the_methods_kJ_per_mol": 13.4, "that_range_as_percent_of_ωB97M-V's_barrier": 27, "by_ωB97M-V_it_runs": "from intermediate 4, a side well that is reached more easily than that top, to saddle 3", "its_parts_by_ωB97M-V_kJ_per_mol": {"energy_in_a_vacuum": 83.3, "the_continuum": -27.5, "zero_point_energy": -11.6, "thermal_enthalpy": -3.5, "minus_T_times_entropy": 9.1}, "the_same_rise_by_the_structures'_B3LYP-D4_kJ_per_mol": 63.2, "the_same_rise_in_repeats_kJ_per_mol": {"ωB97M-V/def2-QZVPPD": 53.4, "ωB97M-V by Psi4": 49.5}}, "rates": [{"celsius": 25, "barrier_by_ωB97M-V_kJ_per_mol": 49.8, "log10_of_the_rate_per_second_with_1_mol_per_L_of_etchant": {"ωB97M-V": 4.1, "PBE0-D3(BJ)": 4.6, "r²SCAN-D4": 5.1, "LC-ωPBE-D3(BJ)": 4.4, "CCSD(T)": 2.8, "ωB97M-V in C-PCM": 2.7}}, {"celsius": 80, "barrier_by_ωB97M-V_kJ_per_mol": 54.9, "log10_of_the_rate_per_second_with_1_mol_per_L_of_etchant": {"ωB97M-V": 4.7, "PBE0-D3(BJ)": 4.6, "r²SCAN-D4": 5.0, "LC-ωPBE-D3(BJ)": 4.4, "CCSD(T)": 4.2, "ωB97M-V in C-PCM": 4.0}}], "other_minima": [{"point": "intermediate 4", "what": "an adduct", "molecules": "SiH₂OF₃⁻ + H₃NO + 2 H₂O", "free_energy_at_25_C_kJ_per_mol": {"ωB97M-V": -79.2, "PBE0-D3(BJ)": -74.1, "r²SCAN-D4": -74.5, "LC-ωPBE-D3(BJ)": -77.4, "CCSD(T)": -72.4, "ωB97M-V in C-PCM": -85.7}, "energy_without_thermal_terms_by_ωB97M-V_kJ_per_mol": -155.7, "centre": "Si2", "centre's_charge": 1.75, "centre's_neighbours": [{"atoms": "Si2–H5", "group": "H, which leaves", "length_ang": 1.475, "bond_order": 0.82, "charge": -0.26}, {"atoms": "Si2–F1", "group": "F", "length_ang": 1.647, "bond_order": 0.58, "charge": -0.61, "hydrogen_bonds_accepted": 0, "angle_from_the_leaving_atom": 119}, {"atoms": "Si2–F3", "group": "F", "length_ang": 1.73, "bond_order": 0.47, "charge": -0.64, "hydrogen_bonds_accepted": 1, "angle_from_the_leaving_atom": 90}, {"atoms": "Si2–F4", "group": "F", "length_ang": 1.757, "bond_order": 0.45, "charge": -0.64, "hydrogen_bonds_accepted": 1, "angle_from_the_leaving_atom": 89}, {"atoms": "Si2–O10", "group": "OH", "length_ang": 1.659, "bond_order": 0.73, "charge": -0.91, "hydrogen_bonds_accepted": 1, "angle_from_the_leaving_atom": 125}]}], "ways_into_side_wells": [{"from": "intermediate 3", "to": "intermediate 4", "point": "saddle 4", "what": "Between the two ends of its descents, Si2–O6 breaks.", "unstable_mode_per_cm": "112i", "that_mode_mostly_changes": ["Si2–O6"], "free_energy_at_25_C_kJ_per_mol": {"ωB97M-V": -39.7, "PBE0-D3(BJ)": -33.0, "r²SCAN-D4": -37.4, "LC-ωPBE-D3(BJ)": -37.4, "CCSD(T)": -25.9, "ωB97M-V in C-PCM": -39.4}, "energy_without_thermal_terms_by_ωB97M-V_kJ_per_mol": -125.5, "centre": "Si2", "centre's_charge": 1.73, "centre's_neighbours": [{"atoms": "Si2–H5", "group": "H, which leaves", "length_ang": 1.476, "bond_order": 0.81, "charge": -0.27}, {"atoms": "Si2–F1", "group": "F", "length_ang": 1.659, "bond_order": 0.55, "charge": -0.63, "hydrogen_bonds_accepted": 0, "angle_from_the_leaving_atom": 106}, {"atoms": "Si2–F3", "group": "F", "length_ang": 1.721, "bond_order": 0.49, "charge": -0.67, "hydrogen_bonds_accepted": 0, "angle_from_the_leaving_atom": 90}, {"atoms": "Si2–F4", "group": "F", "length_ang": 1.735, "bond_order": 0.46, "charge": -0.64, "hydrogen_bonds_accepted": 1, "angle_from_the_leaving_atom": 89}, {"atoms": "Si2–O6", "group": "O(N)", "length_ang": 2.713, "bond_order": 0.11, "charge": -0.7, "hydrogen_bonds_accepted": 1, "angle_from_the_leaving_atom": 72}, {"atoms": "Si2–O8", "group": "OH", "length_ang": 1.7, "bond_order": 0.67, "charge": -0.91, "hydrogen_bonds_accepted": 1, "angle_from_the_leaving_atom": 149}]}], "net_reaction": {"about": "That bond's reaction with the neutral reagent, between separate molecules in the continuum with no explicit water, each at 1 mol/L but for water, which is pure. Against eight measured equilibria, ωB97M-V's net reactions are 28 kJ/mol (109%) too favourable for the four in which HF replaces a borate's OH, and 6 (47%) off on average for the rest.", "smiles": "F[SiH](F)F + NO >> NO[Si](F)(F)F + [H][H]", "free_energy_at_25_C_kJ_per_mol": {"ωB97M-V": -66.9, "PBE0-D3(BJ)": -59.1, "r²SCAN-D4": -75.8, "LC-ωPBE-D3(BJ)": -60.1, "CCSD(T)": -68.5, "ωB97M-V in C-PCM": -72.3}, "energy_without_thermal_terms_by_ωB97M-V_kJ_per_mol": -65.8}, "starts_in_the_search": 9252, "series": ["Si–H, with F or SiH₃ on the centre, in which what changes is the number of SiH₃ groups on the centre", "Si–H, with F or GeH₃ on the centre, in which what changes is the number of GeH₃ groups on the centre", "Si–H, with H or F on the centre, in which what changes is the number of F groups on the centre", "Si–H, with OH or F on the centre, in which what changes is the number of F groups on the centre", "SiF₃–H with each etchant"], "structures_ang": {"the separate cluster": ["F 0.373 0.814 1.287", "Si -0.049 0.029 -0.030", "F 1.242 -0.058 -0.954", "F -0.407 -1.457 0.408", "H -1.159 0.673 -0.711"], "the reactants' complex": ["F -1.252 0.997 2.390", "Si -0.698 2.204 1.518", "F 0.761 1.813 1.030", "F -1.620 2.333 0.230", "H -0.686 3.442 2.280", "O -0.948 -0.854 -0.365", "N -1.428 -2.055 -0.994", "O 0.832 -1.604 1.265", "O 0.475 0.415 -2.040", "O 2.664 -0.507 -0.544", "H -0.799 -2.253 -1.782", "H 2.119 -0.911 0.171", "H 0.062 -1.290 0.628", "H 0.714 -1.099 2.082", "H 0.289 1.359 -1.937", "H -0.148 -0.065 -1.356", "H 1.983 -0.113 -1.136", "H -2.320 -1.813 -1.440"], "held point 1": ["F 2.253 -2.907 0.783", "Si 1.146 -1.764 0.792", "F 1.884 -0.419 0.374", "F 0.120 -2.128 -0.369", "H 0.501 -1.655 2.087", "O -1.076 1.256 0.427", "N -0.284 1.758 1.515", "O 0.194 1.546 -1.725", "O 0.836 -0.729 -3.064", "O -2.415 -0.704 1.382", "H -0.369 2.780 1.498", "H 0.699 1.582 1.277", "H -0.357 1.430 -0.837", "H -0.318 2.160 -2.270", "H 0.473 -1.457 -2.539", "H 0.575 0.090 -2.564", "H -1.861 0.081 1.005", "H -2.003 -0.919 2.230"], "intermediate 1": ["F 1.020 -0.711 2.345", "Si 0.007 0.582 1.877", "F -1.012 1.896 1.402", "F -1.213 -0.474 1.550", "H 0.100 1.165 3.230", "O 1.003 1.022 0.585", "N 2.043 0.164 0.104", "O -1.659 -0.890 -1.907", "O -2.071 1.773 -1.176", "O 0.748 -1.902 -1.113", "H 2.646 -0.065 0.901", "H 1.280 -1.176 -0.661", "H -1.690 -1.017 -2.867", "H -0.780 -1.258 -1.629", "H -1.906 0.839 -1.436", "H -1.703 1.843 -0.273", "H 0.593 -2.566 -0.425", "H 2.593 0.775 -0.506"], "saddle 1": ["F -3.336 -0.662 -0.738", "Si -1.720 -0.955 -0.896", "F -1.906 -2.428 -1.723", "F -1.335 -0.250 -2.353", "H -1.291 -1.723 0.307", "O -1.117 0.533 -0.177", "N -1.078 0.609 1.241", "O 1.145 -1.504 -1.419", "O 2.650 0.236 0.129", "O 1.164 2.088 1.484", "H 1.434 2.172 2.410", "H -0.929 -0.345 1.601", "H -2.015 0.881 1.560", "H 2.149 0.938 0.620", "H 3.292 0.719 -0.414", "H 0.956 -1.046 -2.251", "H 0.288 1.584 1.505", "H 1.649 -0.847 -0.884"], "intermediate 2": ["F -2.327 -1.399 1.935", "Si -1.623 -0.181 0.960", "F -3.005 0.804 1.024", "F -0.948 0.516 2.345", "H -2.026 -0.908 -0.291", "O -0.607 0.947 0.042", "N -0.658 0.906 -1.377", "O 0.011 -1.455 0.982", "O 2.428 -0.438 0.491", "O 1.993 0.909 -1.824", "H -1.294 1.655 -1.676", "H -1.131 0.030 -1.643", "H 0.076 -1.964 1.805", "H 0.908 -1.032 0.836", "H 2.689 0.227 1.146", "H 2.329 0.065 -0.362", "H 0.979 0.930 -1.781", "H 2.207 0.388 -2.613"], "saddle 2": ["F 2.661 -0.228 -0.847", "Si 1.311 -1.114 -0.281", "F 0.319 -0.268 -1.475", "F 2.279 -1.828 0.954", "H 1.507 -2.268 -1.219", "O -0.184 -1.966 0.352", "N -0.861 -1.278 1.390", "O 0.930 0.234 0.921", "O -1.957 1.040 -1.026", "O -0.035 2.672 0.090", "H 0.468 3.109 -0.615", "H -0.886 -1.874 2.224", "H -0.025 -0.244 1.387", "H -1.827 -1.098 1.096", "H -2.377 1.265 -1.869", "H -1.189 0.468 -1.262", "H 0.673 1.112 0.546", "H -0.809 2.264 -0.365"], "intermediate 3": ["F -0.010 2.858 -1.983", "Si 0.546 1.630 -0.907", "F -0.664 0.519 -1.610", "F 1.663 2.724 -0.177", "H 1.568 1.134 -1.894", "O 1.209 0.224 0.149", "N 0.719 0.104 1.453", "O -0.367 -2.480 1.372", "O -0.619 2.050 0.338", "O -1.079 -2.074 -1.227", "H -0.018 0.835 1.565", "H 1.470 0.258 2.139", "H -0.661 -2.396 0.428", "H -0.494 -2.549 -1.836", "H -1.180 -2.625 1.880", "H 0.306 -0.852 1.586", "H -0.882 -1.117 -1.377", "H -1.508 1.755 0.098"], "saddle 3": ["F -0.950 -1.866 -1.854", "Si -0.169 -1.437 -0.413", "F 0.425 -0.976 1.153", "F 1.335 -1.301 -1.124", "H -1.763 -1.342 0.327", "O -0.463 0.324 -0.774", "N -1.541 0.860 -0.072", "O -0.129 -3.086 0.042", "O 1.493 2.190 -0.874", "O 1.268 1.558 1.889", "H 0.963 0.647 1.707", "H -2.155 1.362 -0.722", "H -1.200 1.502 0.653", "H 1.446 1.910 0.991", "H 0.821 1.464 -0.935", "H 0.252 -3.213 0.921", "H -1.936 -0.411 0.336", "H 2.302 1.814 -1.251"], "the products' complex": ["F -0.277 -2.905 -0.412", "Si 0.309 -1.449 0.080", "F -1.257 -0.981 0.516", "F 1.867 -1.935 -0.393", "H -0.967 -1.404 -3.104", "O 0.448 -0.215 -1.062", "N -0.514 0.836 -1.194", "O 0.008 2.731 0.716", "O 0.094 1.107 2.984", "O 0.781 -1.295 1.679", "H -1.445 0.413 -1.122", "H -0.410 1.136 -2.168", "H 1.716 -1.497 1.832", "H 0.069 1.716 2.210", "H 0.892 3.074 0.514", "H -1.447 -1.636 -3.647", "H -0.186 2.065 -0.014", "H 0.321 0.240 2.586"], "intermediate 4": ["F 1.220 -1.913 0.895", "Si -0.213 -1.659 0.123", "F -1.020 -1.663 1.653", "F 0.643 -1.753 -1.408", "H -1.017 -2.823 -0.296", "O 0.963 0.189 -3.220", "N 0.120 1.088 -2.498", "O -0.115 1.947 1.647", "O -0.306 0.051 3.717", "O -0.642 -0.077 -0.130", "H 0.668 1.944 -2.364", "H -0.646 1.333 -3.133", "H 0.797 2.219 1.466", "H -0.374 0.342 -1.003", "H 0.966 -0.614 -2.656", "H -0.560 -0.656 3.093", "H -0.297 1.225 0.996", "H -0.186 0.821 3.118"], "saddle 4": ["F 2.269 2.206 -1.315", "Si 0.944 1.248 -1.033", "F 0.212 1.625 -2.544", "F 1.517 0.773 0.534", "H 1.295 -0.092 -1.543", "O -1.158 -0.402 -0.561", "N -1.611 0.076 0.661", "O -0.166 2.254 -0.228", "O 0.662 -1.299 2.149", "O 0.003 -2.708 -0.181", "H -0.447 -1.821 -0.382", "H -1.150 -0.414 1.451", "H -1.354 1.083 0.726", "H -2.631 -0.020 0.768", "H 0.513 -1.950 1.426", "H 1.067 -0.543 1.677", "H -0.750 2.713 -0.848", "H 0.783 -2.729 -0.757"]}, "run_times": ["search by a learned potential (OrbMol-v2) plus a model of solvation, 4 runs (5 to 18 atoms): 11 to 1,792 s each on 16 vCPUs (AMD EPYC, Intel Xeon).", "convergence of saddles, with the descents to their ends, by B3LYP-D4 in C-PCM water, in PySCF, 5 runs (18 atoms): 237 to 554 s each on 8 vCPUs (AMD EPYC).", "relaxation of the lowest candidates by B3LYP-D4 in C-PCM water, in PySCF, 6 runs (18 atoms): 80 to 335 s each on 8 vCPUs (AMD EPYC, Intel Xeon).", "vibrations by B3LYP-D4 in C-PCM water, in PySCF, 11 runs (18 atoms): 196 to 488 s each on 16 vCPUs (AMD EPYC, Intel Xeon).", "def2-TZVPD single points in PySCF, in four functionals in SMD water, and in ωB97M-V also in C-PCM and a vacuum, 18 runs (2 to 18 atoms): 5 to 540 s each on 4 vCPUs (AMD EPYC, Intel Xeon).", "search by a learned potential (OrbMol-v2) plus a model of solvation, 4 runs (2 to 8 atoms): 13 to 191 s each on 4 vCPUs (AMD EPYC).", "relaxation of the lowest candidates by B3LYP-D4 in C-PCM water, in PySCF, 7 runs (2 to 13 atoms): 12 to 147 s each on 4 vCPUs (AMD EPYC).", "vibrations by B3LYP-D4 in C-PCM water, in PySCF, 7 runs (2 to 13 atoms): 4 to 197 s each on 4 vCPUs (AMD EPYC).", "ωB97M-V/def2-QZVPPD single point in SMD water, in PySCF, 11 runs (18 atoms): 140 to 274 s each on 8 vCPUs (AMD EPYC, Intel Xeon).", "ωB97M-V/def2-QZVPPD single point in SMD water, in PySCF, 2 runs (5 to 13 atoms): 21 to 92 s each on 4 vCPUs (AMD EPYC, Intel Xeon)."]}